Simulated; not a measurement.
{"material": "P4/mcc TaTe₄(100) on P2₁/m MoTe₂(001)", "family": "joints between two conductors", "design": {"substrate": "MoTe2 P2_1/m", "film": "TaTe4", "fit": 1}, "method": "One abrupt interface between two stoichiometric slabs in vacuum, at 0 K, with the film strained to the substrate. Indices are on the axes of each space group's standard setting. Each crystal was relaxed beforehand in r²SCAN+rVV10 in VASP. The learned potential PET-MAD ranked its faces and endings, and with D3 chose the arrangement, and but for magnetic metals and some other magnets set the film's thinning and inner displacements and each slab's far face, which DFT holds as they are. r²SCAN+rVV10 in our DFT code (PAW, 480 eV, dipole correction) relaxed up to 6 Å on each side of the interface, and the same atoms of each slab alone, for up to three pairs of endings. The values are those of the pair with the highest work of separation less the cost of its two cuts, which is the potential's less what the bare slabs gain in DFT.", "check_against_measurements": {"summary": "The works were compared with published values for 30 pairs. The 6 pairs of solid elements, whose values rest on estimated surface energies, were 0.27 J/m² off (root mean square), but the 24 of a metal on a carbide, nitride or boride, mostly measured as liquid drops and then raised by 28% (the median by which the solid metals' calculated surface energies exceed their liquids' measured surface tensions), were 1.3 J/m² too high on average, and their differences hardly beat predicting none (1.15 against 1.26 J/m²). The work functions of 41 faces, nearly all of elements, were 0.31 eV off, and 0.11 eV too low on average. Works between other compounds, and the distance, are unchecked. About a fifth of the library was added after this comparison: most of its magnets, ordered alloys and semimetals, every crystal of over 24 atoms, and those with Pr, Nd or a noble gas.", "properties": {"work of separation": {"bar": "missed, with an error in a change of 1.18 J/m², against a bar of 0.45 and 1.44 for predicting no change", "least_change_taken_as_resolved": "1.45 J/m²"}, "contact potential": {"bar": "missed, with an error in a change of 0.41 eV, against a bar of 0.30 and 0.82 for predicting no change", "least_change_taken_as_resolved": "0.45 eV"}}}, "warnings": ["Nothing tests how far the two crystals would react in time, or whether this interface could be grown. Other faces, endings or oxygen contents can give very different values."], "caution": "Some of these results are doubtful; see the notes after them.", "substrate": {"formula": "MoTe2", "space_group": "P2_1/m", "lattice_lengths_A": [6.331, 3.497, 14.167], "face": "(001)", "cells_in_the_ending": 1, "outer_planes_before_relaxing": "Te, Te at 0.6 Å, Mo₂ at 2.1 Å", "on_the_relaxed_bare_face": "each element's outermost atom lies at a depth of 0.0 Å for Te and 1.9 Å for Mo", "bare_work_function_eV": 4.76}, "film": {"formula": "TaTe4", "space_group": "P4/mcc", "lattice_lengths_A": [6.552, 6.552, 6.866], "face": "(100)", "cells_in_the_ending": 1, "outer_planes_before_relaxing": "Te₂, Te₂ at 1.2 Å, Ta₂ at 2.1 Å", "on_the_relaxed_bare_face": "each element's outermost atom lies at a depth of 0.0 Å for Te and 2.2 Å for Ta", "note": "The lattice lengths are the unstrained crystal's, and the bare levels the strained film's.", "bare_work_function_eV": 4.93}, "fit": "1 cell of TaTe₄(100) on 2 of MoTe₂(001), with [010] along [100], in 44.3 Å² and 44 atoms; the film is strained by +1.9% and −3.4% in the plane and +0.8% along its normal", "values": {"work_of_separation_J_per_m2": 0.36, "shortest_distance_across_A": 3.5, "contact_potential_eV": 0.17}, "standard_errors": {}, "definitions": {"work_of_separation_J_per_m2": "The energy to part the interface into two relaxed slabs, with the film still strained.", "shortest_distance_across_A": "The shortest distance between an atom of the substrate and one of the film.", "contact_potential_eV": "The film's work function less the substrate's, on the bare faces that join."}, "search": ["the learned potential PET-MAD, with D3's dispersion, relaxed 32 placings of 2 pairs of endings, and has a work of separation of 0.38 J/m² for this one", "MoTe₂ ends, before relaxing and in one cell of its face, in Te, Te at 0.6 Å, Mo₂ at 2.1 Å", "TaTe₄ ends, before relaxing and in one cell of its face, in Te₂, Te₂ at 1.2 Å, Ta₂ at 2.1 Å"], "other_endings": ["in the same DFT with MoTe₂ ending in another arrangement of the same planes, which ranks 0.00 J/m² behind: contact potential +0.17 eV and work of separation 0.36 J/m², with a bare work function of 4.76 eV for MoTe₂ and Te–Te nearest across (its joined cell's furthest atom, of Te, moved 0.79 Å)", "another pair of endings ties with the first, in this ranking or in the potential's alone, so its values could have come first"], "bonding": "shortest distance across 3.50 Å (Te–Te, the film's atom first); contacts within 1.17 times their covalent radii and 0.7 Å of both atoms' shortest: none", "structure": {"cell_A": [[0.0, 6.331, 0.0], [-6.995, 0.0, 0.0], [0.0, 0.0, 38.4]], "symbols": "Te Te Mo Mo Te Te Te Te Mo Mo Te Te Te Te Mo Mo Te Te Te Te Mo Mo Te Te Te Te Te Te Ta Ta Te Te Te Te Te Te Te Te Ta Ta Te Te Te Te", "substrate_atoms": 24, "positions_from_the_learned_potential_A": [[-2.62, 5.04, 6.96], [-0.87, 1.9, 7.53], [-0.87, 4.38, 8.91], [-2.62, 0.33, 9.11], [-2.62, 2.8, 10.46], [-0.87, 6.0, 11.06], [-0.86, 3.33, 13.92], [-2.61, 0.15, 14.5], [-2.64, 3.99, 15.85], [-0.88, 1.72, 16.07], [-0.87, 5.56, 17.32], [-2.61, 2.39, 18.04], [-6.12, 5.04, 6.96], [-4.37, 1.9, 7.53], [-4.37, 4.38, 8.91], [-6.12, 0.33, 9.11], [-6.12, 2.8, 10.46], [-4.37, 6.0, 11.06], [-4.36, 3.31, 13.89], [-6.1, 0.16, 14.52], [-6.08, 3.99, 15.85], [-4.34, 1.72, 16.07], [-4.36, 5.58, 17.36], [-6.11, 2.38, 18.02], [-0.89, 4.79, 31.43], [-4.39, 6.11, 31.44], [-0.9, 1.18, 30.34], [-4.39, 3.41, 30.33], [-2.64, 5.45, 29.23], [-6.14, 5.46, 29.23], [-0.89, 3.36, 28.32], [-4.39, 1.21, 28.32], [-0.9, 0.14, 27.13], [-4.39, 4.43, 27.13], [-0.89, 4.48, 24.99], [-4.38, 0.09, 24.99], [-0.88, 1.24, 23.76], [-4.38, 3.33, 23.76], [-2.63, 5.46, 22.88], [-6.13, 5.46, 22.88], [-0.88, 3.42, 21.76], [-4.38, 1.16, 21.76], [-0.88, 6.2, 20.73], [-4.38, 4.71, 20.73]], "relaxed_positions_A": [[-2.62, 5.04, 6.96], [-0.87, 1.9, 7.53], [-0.87, 4.38, 8.91], [-2.62, 0.33, 9.11], [-2.62, 2.8, 10.46], [-0.87, 6.0, 11.06], [-0.87, 3.22, 13.92], [-2.62, 0.04, 14.55], [-2.62, 3.87, 15.87], [-0.87, 1.6, 16.08], [-0.87, 5.44, 17.37], [-2.62, 2.24, 18.03], [-6.12, 5.04, 6.96], [-4.37, 1.9, 7.53], [-4.37, 4.38, 8.91], [-6.12, 0.33, 9.11], [-6.12, 2.8, 10.46], [-4.37, 6.0, 11.06], [-4.37, 3.22, 13.92], [-6.12, 0.04, 14.54], [-6.12, 3.87, 15.87], [-4.37, 1.61, 16.07], [-4.37, 5.45, 17.35], [-6.12, 2.24, 18.03], [-0.88, 4.82, 31.58], [-4.38, 6.14, 31.59], [-0.89, 1.21, 30.49], [-4.38, 3.44, 30.49], [-2.63, 5.48, 29.38], [-6.13, 5.49, 29.38], [-0.88, 3.39, 28.47], [-4.38, 1.24, 28.47], [-0.89, 0.17, 27.28], [-4.39, 4.46, 27.28], [-0.89, 4.53, 25.04], [-4.39, 0.11, 25.04], [-0.89, 1.26, 23.85], [-4.39, 3.37, 23.85], [-2.64, 5.48, 22.93], [-6.13, 5.48, 22.93], [-0.89, 3.44, 21.85], [-4.39, 1.2, 21.84], [-0.89, 6.22, 20.79], [-4.39, 4.74, 20.78]], "largest_force_eV_per_A": 0.035}, "notes_on_the_results": {"warnings": ["MoTe₂ has few states at its Fermi level, which its faces, strain or doping can therefore move, and it's calculated without spin–orbit coupling."]}, "run_times": ["structure search with the learned potential PET-MAD and D3 (44 atoms): 97 s on 16 vCPUs (AMD EPYC).", "r²SCAN+rVV10 relaxation of a slab in our DFT code, 5 runs (20 to 44 atoms): 33 to 102 s each on 16 vCPUs (AMD EPYC).", "r²SCAN+rVV10 single point of a slab in our DFT code, 5 runs (20 to 44 atoms): 52 to 140 s each on 16 vCPUs (AMD EPYC)."]}